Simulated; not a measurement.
{"formula": "NiMnSnSe3", "space_group": "P2_1/m", "property": "plasma frequency and Fermi velocity", "method": {"name": "r²SCAN+rVV10", "program": "The DFT code and BoltzTraP2 26.3.1", "known_error": "In our tests on 28 metals, its plasma frequencies missed the measured ones by 13% in the median and were mostly too high, most of all in the magnets Fe and FeSn, at 1.7 and 2.6 times the measured."}, "notes": ["BoltzTraP2 interpolated the bands from 222 irreducible k-points. The sums over the Fermi surface are at 300 K, without spin–orbit coupling. The plasma frequency is Drude's, unscreened. All electrons are taken to have one mean free path λ, which isn't calculated. Correlations that make electrons heavier are left out.", "These are the figures of the magnetic order that is given, and can change much with that order.", "The remaining notes are on the crystal's structure and ground state.", "Without a U, r²SCAN+rVV10 can turn an insulating sulfide or selenide with moments into a metal, as r²SCAN did GaV₄S₈ in our tests, though most such metals had no gap in HSE06 either.", "r²SCAN+rVV10 can give a metal moments that are too large, or that the real one lacks, and can choose the wrong order."], "caution": "The crystal's structure or ground state is in some doubt; see the notes after the results.", "structure": {"cell": {"a": 7.708, "b": 3.962, "c": 8.723, "beta": 100.25}, "sites": [["Ni", "2e", 0.09, 0.25, -0.0203], ["Mn", "2e", 0.6595, 0.25, 0.64], ["Sn", "2e", 0.1658, 0.25, 0.7002], ["Se", "2e", 0.1197, 0.25, 0.3816], ["Se", "2e", 0.5725, 0.25, 0.3342], ["Se", "2e", 0.7782, 0.25, 0.9438]], "relaxed_in": "r²SCAN+rVV10", "starting_structure": "a calculated one from the Alexandria database"}, "values": {"plasma_frequency_eV": 1.95, "rms_fermi_velocity_1e5_m_per_s": 3.03, "resistivity_times_mean_free_path_1e-16_ohm_m2": 44.1, "lowest_plasma_frequency_eV": 1.13, "highest_plasma_frequency_eV": 2.95, "resistivity_times_mean_free_path_along_best_axis_1e-16_ohm_m2": 20.0, "resistivity_times_mean_free_path_along_worst_axis_1e-16_ohm_m2": 134, "spin_polarisation_of_current_percent": 31}, "ground_state": {"method": "r²SCAN+rVV10", "program": "dft", "energy_above_hull_meV_per_atom": 98, "magnetic_order": "ferrimagnetic"}, "notes_on_the_results": {"notes": ["The plasma frequency is 2.95 eV along b, 1.20 along a and 1.13 normal to the ab plane, with a root mean square of 1.95.", "The resistivity times λ is 20.0 × 10⁻¹⁶ Ω m² along b, 94.7 at 16° from c and 134 at 16° from the normal to the bc plane, with a harmonic mean of 44.1.", "The mean plasma frequency is 1.58 eV for the majority spin and 1.15 eV for the minority spin, which add in squares. In these sums the two spins have 0.24 and 0.11 states per eV and atom, with root-mean-square velocities of 2.94 and 3.21 × 10⁵ m/s. With one relaxation time, the current's spin polarisation is 31%, in favour of the majority spin.", "The remaining notes are on the crystal's structure and ground state.", "The crystal's relaxation moved far from the starting structure.", "The crystal's strongest bonds, judged by their lengths, formed layers before its relaxation, and now form a three-dimensional network."]}, "run_times": {"this_property": ["r²SCAN+rVV10 single point with band energies, 3 runs (12 atoms, 360 k-points, spin-polarised): from 45 s (bands at 222 k-points) to 2.6 min (bands at 320 k-points) on 16 vCPUs (Intel Xeon), summing to 4.5 min.", "BoltzTraP2, band interpolation and Boltzmann transport, 2 runs (12 atoms, 11 bands): 3 s (88 irreducible k-points) and 4 s (222 irreducible k-points) on 4 vCPUs (AMD EPYC).", "Together these used 72 vCPU-minutes."]}}